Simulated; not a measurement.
{"formula": "Ti2FeNi", "space_group": "P4/mmm", "property": "optical response and colour of a metal", "method": {"name": "r²SCAN", "program": "dft", "known_error": "In our tests on 21 metals, its reflectance near 633 nm missed the measured one by 4 percentage points in the median, but by 19 to 28 in copper, TiN and AuAl₂, and in an earlier test by 38 in VN."}, "notes": ["The spectrum is that of independent particles, without local fields or spin–orbit coupling. The free electrons' damping isn't calculated, but taken as 0.1 eV. The transitions between bands are smeared by 0.1 eV, and their lifetimes, which would smooth peaks and dips, are left out.", "A reflectance is a flat surface's at normal incidence, and the colour is that of its mirror reflection in daylight. They and ε are means over polarisations. The film is free-standing and has that mean ε, and the sunlight is AM1.5G. The sphere is far smaller than the wavelength, and a value for a range is a mean over photon energy. The dip is the lowest clear local minimum from 390 to 750 nm, and its place is only rough.", "These are the figures of the magnetic order that is given, and can change much with that order. The plasma energy and colour can be far off if the moments are false.", "The lowest plasmon is taken as the first energy at which ε₁ rises through zero with an ε₂ under 2, or under 5 if that zero is sharp. The strongest peak of energy loss can lie far higher. Over 8 eV ε₁ often grazes zero, so the plasmon can be many eV wide, and another zero could have counted. Its energy hasn't been tested against measurement.", "The remaining notes are on the crystal's structure and ground state.", "r²SCAN puts the magnetic metals Cr, Fe and Co too low in energy beside many of their compounds, so one that has been made can seem unstable, most of all where that element is among its competing phases.", "r²SCAN can give a metal moments that are too large, or that the real one lacks, and can choose the wrong order."], "values": {"unscreened_plasma_energy_of_free_electrons_eV": 5.26, "polarisation_of_plasmon_and_onset": "none, as they are those of the mean ε", "lowest_plasmon_eV": 15.41, "interband_onset_eV": null, "reflectance_percent": {"450 nm": 49, "550 nm": 48, "633 nm": 50, "650 nm": 50}, "permittivity_at_633_nm": {"ε1": 3.9, "ε2": 20}, "dip_in_reflectance": {"wavelength_nm": 540, "reflectance_percent": 48}, "interband_ε2": {"0.5 eV": 32, "0.75 eV": 24, "1 eV": 24, "1.25 eV": 25, "1.5 eV": 21, "2 eV": 19, "3 eV": 20, "5 eV": 13}, "colour_CIELAB": {"L*": 75, "a*": 2, "b*": 0, "C*": 2}, "sunlight_absorbed_by_an_opaque_piece_percent": 43, "daylight_through_a_10_nm_film_percent": 24, "width_of_hyperbolic_range_eV": 0.0, "absorption_of_a_small_sphere_in_water_um2_per_um3": {"400 to 700 nm": 12, "700 to 1350 nm": 5.9}, "mean_interband_ε2_from_800_to_2500_nm": 24}, "structure": {"cell": {"a": 4.191, "c": 3.036}, "sites": [["Ti", "2e", 0, 0.5, 0.5], ["Fe", "1a", 0, 0, 0], ["Ni", "1c", 0.5, 0.5, 0]], "relaxed_in": "r²SCAN", "starting_structure": "a calculated one from the Alexandria database"}, "ground_state": {"method": "r²SCAN", "program": "dft", "energy_above_hull_meV_per_atom": 36, "magnetic_order": "ferrimagnetic"}, "notes_on_the_results": {"notes": ["The free electrons' plasma energy is 5.26 eV (5.3 across c and 5.2 along c). The mean ε₁ first rises through zero at 1.48 eV, but with an ε₂ of 22 that is too damped to count as a plasmon. The lowest zero that is sharp, or has little loss, is the plasmon at 15.41 eV.", "Up to 8 eV, the mean ε₂ of the transitions between bands has local peaks of 22 at 3.4 eV and 3.9 at 7.1 eV. It is already over 1 at 0.3 eV, the lowest energy that is looked at, so no onset is given. A clear window, in which it stays under 1 just above the plasmon, is looked for only where the plasmon lies under 5 eV.", "At 633 nm, depending on the polarisation, it reflects 51% across c and 49% along c, a contrast of 2 points.", "The absorption of a small sphere of it in water has no strong, clear peak between 0.5 and 5 eV, but rises to 38 μm² per μm³ by 5 eV. The sphere's plasmon needs ε₁ near −3.5 and a small ε₂.", "From 1.37 eV to 1.74 eV, ε₁ is negative for one polarisation and positive for another, and that is the widest of several such stretches. But to count as hyperbolic it has to be larger in size than ε₂ in both, and no such range is 0.05 eV wide. Within that stretch it comes nearest at 1.54 eV, where ε is 3.9 + 22i across c and −4.0 + 21i along c."]}, "run_times": {"this_property": ["r²SCAN single point with independent-particle optics (4 atoms, 3,630 k-points, 1,815-point k-mesh for the optics, 70 bands, k·p interpolation between the k-points, spin-polarised): 2.0 min on 4 vCPUs (Intel Xeon)."]}}